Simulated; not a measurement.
{"material": "amorphous Sb₅₈Ga₆Te₃₀S₆", "family": "infrared chalcogenide glasses", "design": {"base": "Sb", "second": "S", "second_percent": 6, "third": "Te", "third_percent": 30, "fourth": "Ga", "fourth_percent": 6}, "nominal_atomic_percent": {"Ga": 6.0, "S": 6.0, "Sb": 58.0, "Te": 30.0}, "method": "One cell of this glass, which learned potentials quenched from the melt and DFT then relaxed. One cell's values scatter about the glass's. The melts were cooled under a load, which was chosen to bring six trial glasses near their measured densities. So fast a quench leaves more disorder than a real glass has, and the composition may really crystallise or unmix. VASP then calculated the cells in r²SCAN+rVV10 at one k-point, without spin. A cell counts as relaxed if no force is over 0.15 eV/Å. A learned potential proposes how the ions follow a strain or a field, and directions in which it slides are pinned. That can leave one cell's modulus a fifth too high. The moduli are Voigt's averages, an upper bound. Neighbours are counted within 0.4 Å of the sum of their covalent radii but not across four-membered rings, and their means are over the atoms. The mean bond length averages each kind of bond's median. The formation energy is from the elements' crystals and molecules, whose runs had their own cutoff and k-meshes, with no correction. The electrons' responses are plain r²SCAN's. The spectrum is of independent electrons on a finer mesh, with the empty bands raised by HSE06's shift. Tauc's line is fitted where α is 100,000 to 400,000 per cm. The index is at 1550 nm, from that spectrum alone. The index leaves out the defects' absorption, below the Tauc gap or under 0.25 eV in r²SCAN. A nearly gapless cell's index can be a fifth from the others'.", "check_against_measurements": {"summary": "Against measurements on chalcogenide films and glasses, this method's mean error, and its root-mean-square error in a change, were: density 3% low and 4% (32 cases, and 1 with no value); Young's modulus 14% low and 20% (32 cases); index 7% high and 11% (18 cases); dielectric constant κ 4% high and 24% (8 cases, and 2 with no value); Tauc gap 22% low and 29% (27 cases). Over amorphous materials of all sorts, they were 1% high and 2% for 50 bond lengths, and 1% high and 13% for 53 coordination numbers. Between like materials the Tauc gap did no better than predicting no change. There were too few cases to judge dielectric constant κ. No formation energy or thermal conductivity was compared.", "properties": {"density": {"bar": "met", "least_change_taken_as_resolved": "10%"}, "Young's modulus": {"bar": "missed, with an error in a change of 20%, against a bar of 13% and 44% for predicting no change", "least_change_taken_as_resolved": "22%"}, "refractive index": {"bar": "missed, with an error in a change of 11%, against a bar of 3.5% and 22% for predicting no change", "least_change_taken_as_resolved": "13%"}, "mean bond length": {"bar": "missed, with an error in a change of 2.7% among films, against a bar of 2% and 22% for predicting no change", "least_change_taken_as_resolved": "4%"}, "mean coordination number": {"bar": "missed, with an error in a change of 13% (15% among films), against a bar of 10% and 69% for predicting no change", "least_change_taken_as_resolved": "17%"}}, "failed": {"Tauc gap, between like materials": "an error in a change of 29%, against a bar of 9% and 24% for predicting no change"}}, "atoms_in_the_cell": {"Ga": 6, "S": 6, "Sb": 58, "Te": 30}, "density_g_per_cm3": 5.826, "youngs_modulus_gpa": 29.593, "mean_coordination": 2.92, "mean_bond_length_angstrom": 2.832, "formation_energy_ev_per_atom": -0.021, "bulk_modulus_gpa": 21.457, "shear_modulus_gpa": 11.65, "failures": [], "structure_from_the_learned_potential": {"cubic_cell_side_angstrom": 14.636, "positions_angstrom": {"Ga": [[2.335, 8.526, 8.188], [14.171, 10.323, 9.633], [10.527, 11.34, 10.426], [0.591, 7.007, 10.983], [13.618, 7.565, 7.46], [5.492, 8.052, 10.981]], "S": [[1.16, 6.957, 7.033], [13.364, 9.777, 7.606], [1.443, 9.068, 10.234], [9.171, 10.135, 8.995], [11.241, 13.224, 9.325], [2.098, 5.392, 10.481]], "Sb": [[0.743, 4.632, 8.535], [3.924, 3.319, 13.002], [6.684, 7.725, 1.442], [11.675, 12.653, 4.202], [1.092, 5.774, 0.143], [0.734, 2.853, 3.393], [4.309, 4.417, 2.382], [10.184, 0.378, 4.954], [11.774, 2.606, 3.881], [7.224, 14.288, 10.68], [1.61, 11.422, 13.1], [13.061, 3.56, 13.125], [3.925, 9.706, 14.1], [1.941, 0.906, 7.023], [9.452, 6.904, 1.42], [2.693, 0.914, 4.261], [8.302, 6.987, 6.772], [9.648, 4.577, 4.179], [14.154, 12.844, 5.612], [9.675, 7.745, 9.268], [5.923, 14.551, 2.426], [8.248, 13.006, 6.646], [13.507, 0.249, 1.324], [7.865, 2.211, 12.324], [5.654, 5.437, 14.415], [13.662, 13.004, 12.383], [0.792, 13.693, 3.214], [6.687, 11.766, 8.828], [10.707, 11.334, 6.592], [1.922, 11.117, 2.612], [5.741, 2.369, 4.002], [5.158, 10.157, 2.872], [4.242, 8.287, 4.983], [2.312, 4.999, 4.49], [8.843, 14.564, 2.421], [7.913, 9.756, 13.316], [7.439, 10.913, 4.575], [12.182, 1.238, 11.611], [3.087, 0.676, 11.37], [14.384, 7.227, 3.74], [9.059, 4.601, 14.151], [4.923, 13.93, 13.063], [5.147, 1.36, 9.385], [2.788, 12.503, 10.526], [5.853, 1.661, 14.363], [10.151, 2.8, 10.177], [14.521, 10.219, 0.802], [10.804, 4.378, 7.858], [9.033, 11.683, 2.288], [9.394, 0.166, 8.806], [8.72, 2.979, 6.427], [6.208, 9.043, 6.966], [0.46, 10.149, 4.934], [13.709, 1.082, 7.412], [11.148, 2.831, 0.567], [13.113, 3.621, 6.267], [2.621, 13.484, 0.162], [0.583, 0.579, 13.584]], "Te": [[6.217, 6.374, 3.865], [9.152, 12.163, 12.449], [6.808, 11.871, 0.564], [2.43, 2.514, 1.123], [7.894, 7.085, 11.409], [6.779, 4.624, 7.574], [13.461, 5.284, 1.826], [12.69, 9.349, 2.878], [3.838, 7.107, 12.903], [4.453, 13.362, 8.063], [10.409, 8.959, 14.459], [7.986, 3.269, 2.311], [3.14, 3.504, 6.902], [4.62, 7.257, 8.652], [12.125, 6.711, 5.509], [9.758, 9.183, 5.043], [0.191, 12.871, 9.467], [14.118, 7.458, 13.255], [12.542, 12.362, 0.459], [0.005, 2.073, 9.899], [10.91, 5.226, 12.077], [6.204, 0.633, 6.433], [5.785, 3.915, 10.93], [2.234, 7.868, 1.762], [5.302, 10.58, 11.628], [10.125, 0.624, 13.746], [12.43, 9.911, 11.488], [4.876, 12.677, 4.375], [13.084, 6.224, 9.622], [2.74, 10.6, 6.709]]}}, "structure_relaxed_by_dft": {"cubic_cell_side_angstrom": 14.855, "positions_angstrom": {"Ga": [[2.298, 8.71, 8.346], [14.347, 10.527, 9.741], [10.619, 11.437, 10.529], [0.575, 7.226, 11.18], [13.811, 7.715, 7.574], [5.502, 8.308, 11.126]], "S": [[1.158, 7.125, 7.16], [13.596, 9.949, 7.674], [1.402, 9.291, 10.389], [9.314, 10.314, 8.984], [11.357, 13.415, 9.602], [2.071, 5.583, 10.661]], "Sb": [[0.73, 4.823, 8.722], [4.463, 3.708, 13.695], [6.815, 7.621, 1.472], [11.832, 12.821, 4.172], [1.042, 5.92, 0.145], [0.784, 2.734, 3.644], [4.181, 4.423, 2.455], [10.331, 0.364, 4.917], [11.895, 2.683, 3.97], [7.38, 14.492, 10.793], [1.623, 11.797, 13.278], [13.085, 3.45, 13.38], [3.871, 9.994, 14.188], [2.029, 0.982, 7.27], [9.581, 6.779, 1.47], [2.72, 0.745, 4.489], [8.291, 7.121, 6.835], [9.746, 4.644, 4.335], [14.322, 12.992, 5.628], [9.746, 7.916, 9.247], [5.974, 14.71, 2.388], [8.431, 13.184, 6.871], [13.703, 0.427, 1.192], [8.01, 2.112, 12.478], [6.528, 5.798, 14.028], [13.801, 13.146, 12.657], [0.856, 13.842, 3.236], [6.696, 11.957, 9.037], [10.992, 11.578, 6.68], [2.195, 11.347, 2.853], [5.609, 2.306, 3.966], [5.341, 10.338, 3.006], [4.308, 8.483, 5.052], [2.321, 4.969, 4.623], [8.947, 14.842, 2.342], [7.943, 9.768, 13.644], [7.682, 11.191, 4.584], [12.343, 1.29, 11.613], [3.198, 0.654, 11.408], [14.546, 7.284, 3.764], [9.109, 4.407, 14.481], [4.841, 14.212, 13.366], [5.291, 1.259, 9.456], [2.813, 12.744, 10.567], [6.154, 1.57, 14.623], [10.313, 2.936, 10.291], [0.165, 10.397, 0.991], [11.124, 4.459, 7.978], [9.222, 11.929, 2.25], [9.572, 0.138, 8.936], [8.982, 3.055, 6.628], [6.183, 9.136, 7.16], [0.532, 10.338, 5.035], [13.988, 1.09, 7.561], [11.382, 2.202, 0.548], [13.382, 3.636, 6.299], [2.511, 13.903, 0.198], [0.463, 0.637, 13.642]], "Te": [[6.149, 6.404, 3.959], [9.207, 12.064, 12.599], [6.946, 11.959, 0.558], [2.162, 2.626, 1.19], [7.965, 7.286, 11.388], [7.06, 4.689, 7.888], [13.67, 5.325, 1.887], [12.997, 9.487, 2.86], [3.843, 7.458, 13.026], [4.522, 13.509, 8.119], [10.416, 8.962, 14.79], [7.991, 3.266, 2.572], [3.243, 3.576, 7.008], [4.589, 7.411, 8.817], [12.324, 6.826, 5.601], [9.954, 9.411, 5.239], [0.146, 13.096, 9.634], [14.251, 7.561, 13.455], [12.781, 12.666, 0.541], [14.801, 2.23, 10.027], [10.906, 5.172, 12.353], [6.705, 0.524, 6.248], [5.654, 3.817, 11.127], [2.104, 8.131, 1.639], [5.359, 10.854, 11.749], [10.148, 0.357, 13.636], [12.578, 10.058, 11.574], [5.168, 12.889, 4.538], [13.293, 6.422, 9.795], [2.75, 10.78, 6.848]]}}, "run_times": ["melt and quench on a learned NEP in LAMMPS, and an anneal on PET-MAD-S 1.6, 6 runs (100 atoms): 898 to 1,168 s each on 4 vCPUs (AMD EPYC).", "r²SCAN+rVV10 relaxation in VASP, 6 runs (100 atoms): 703 to 1,466 s each on 16 vCPUs (AMD EPYC, Intel Xeon).", "a step, with no result, 4 runs: 116 to 14,931 s each on 16 vCPUs (AMD EPYC).", "r²SCAN+rVV10 elastic constants in VASP, 6 runs (100 atoms): 1,025 to 2,136 s each on 16 vCPUs (AMD EPYC).", "HSE06 levels in VASP, 4 runs (100 atoms): 193 to 251 s each on 16 vCPUs (AMD EPYC, Intel Xeon).", "r²SCAN optical spectrum in VASP, 4 runs (100 atoms): 513 to 861 s each on 16 vCPUs (AMD EPYC)."]}